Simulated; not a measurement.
{"series": "Ions by the loss of F from NbFₙ, in the gas", "what_changes": "the number of F ligands, n", "about": "These values are gathered from the members' own records, and the series may have further members that aren't given here. A pair of members is compared in the methods that have both. The methods disagree on it if two put it in opposite orders, each by more than any stated margin, and it's otherwise too close to tell if one is within that margin. Signs are counted likewise. A percentage is null where the mean size is within the margin. Agreement between methods doesn't show that they're right.", "quantities": [{"quantity": "the threshold at 0 K of dissociative attachment, with the electron on what is lost, in eV", "methods_and_checks": ["A threshold is the least energy that an electron has to bring for the parts at rest, with no barrier or resonance calculated, and a negative one means that the step gives out energy. Single points in PySCF, in a triple-zeta basis with diffuse functions (quadruple zeta for CCSD(T)), on ωB97X-D3(BJ) structures, with a shared spin–orbit shift and, unless the value is vertical, zero-point energy. A member may never have been made. Each ion has the lowest form that any start reached. Other isomers weren't searched for, and may lie lower. Thresholds of attachment aren't checked against measurements."], "members": [{"member": "e⁻ + NbF → Nb + F⁻", "ωB97M-V": 2.54, "PBE0-D3(BJ)": 2.47, "r²SCAN-D4": 2.55, "B2GP-PLYP-D3(BJ)": 2.54, "CCSD(T)": 2.56}, {"member": "e⁻ + NbF2 → NbF + F⁻", "ωB97M-V": 3.25, "PBE0-D3(BJ)": 3.23, "r²SCAN-D4": 3.29, "B2GP-PLYP-D3(BJ)": 3.35, "CCSD(T)": 3.37}, {"member": "e⁻ + NbF3 → NbF2 + F⁻", "note": "The singlet of NbF3 lies too close to its triplet to be sure of its spin.", "ωB97M-V": 2.39, "PBE0-D3(BJ)": 2.36, "r²SCAN-D4": 2.46, "B2GP-PLYP-D3(BJ)": 2.32, "CCSD(T)": 2.32}, {"member": "e⁻ + NbF4 → NbF3 + F⁻", "note": "The singlet of NbF3 lies too close to its triplet to be sure of its spin.", "ωB97M-V": 2.35, "PBE0-D3(BJ)": 2.38, "r²SCAN-D4": 2.54, "B2GP-PLYP-D3(BJ)": 2.35, "CCSD(T)": 2.36}, {"member": "e⁻ + NbF5 → NbF4 + F⁻", "ωB97M-V": 1.9, "PBE0-D3(BJ)": 1.96, "r²SCAN-D4": 2.23, "B2GP-PLYP-D3(BJ)": 1.95, "CCSD(T)": 1.98}], "agreement": {"margin": 0.05, "all methods": {"on_each_member's_sign": {"agree": 5, "disagree": 0}, "on_each_pair's_order": {"agree": 8, "disagree": 0, "too_close_to_tell": 2}}, "PBE0-D3(BJ) against ωB97M-V": {"on_each_member's_sign": {"agree": 5, "disagree": 0}, "on_each_pair's_order": {"agree": 9, "disagree": 0, "too_close_to_tell": 1}, "mean_difference": -0.006, "mean_absolute_difference_as_percent_of_the_mean_size": 1.7, "mean_absolute_difference_in_changes_between_members_as_percent_of_their_mean_size": 11.1}, "r²SCAN-D4 against ωB97M-V": {"on_each_member's_sign": {"agree": 5, "disagree": 0}, "on_each_pair's_order": {"agree": 8, "disagree": 0, "too_close_to_tell": 2}, "mean_difference": 0.128, "mean_absolute_difference_as_percent_of_the_mean_size": 5.1, "mean_absolute_difference_in_changes_between_members_as_percent_of_their_mean_size": 27.3}, "B2GP-PLYP-D3(BJ) against ωB97M-V": {"on_each_member's_sign": {"agree": 5, "disagree": 0}, "on_each_pair's_order": {"agree": 9, "disagree": 0, "too_close_to_tell": 1}, "mean_difference": 0.016, "mean_absolute_difference_as_percent_of_the_mean_size": 1.8, "mean_absolute_difference_in_changes_between_members_as_percent_of_their_mean_size": 13.5}, "CCSD(T) against ωB97M-V": {"on_each_member's_sign": {"agree": 5, "disagree": 0}, "on_each_pair's_order": {"agree": 9, "disagree": 0, "too_close_to_tell": 1}, "mean_difference": 0.032, "mean_absolute_difference_as_percent_of_the_mean_size": 2.4, "mean_absolute_difference_in_changes_between_members_as_percent_of_their_mean_size": 15.6}}}, {"quantity": "the threshold at 0 K of dissociative ionisation, in eV", "methods_and_checks": ["A threshold is the least energy that an electron has to bring for the parts at rest, with no barrier or resonance calculated, and a negative one means that the step gives out energy. Single points in PySCF, in a triple-zeta basis with diffuse functions (quadruple zeta for CCSD(T)), on ωB97X-D3(BJ) structures, with a shared spin–orbit shift and, unless the value is vertical, zero-point energy. A member may never have been made. Each ion has the lowest form that any start reached. Other isomers weren't searched for, and may lie lower. The check that follows covers only the members that are marked as within it. On 16 measured thresholds of dissociative ionisation (of halomethanes, three hydrides and three carbonyls), ωB97M-V is off by a mean of 0.25 eV (2.1%), which passes the limit of 3% that was set beforehand, as do its trends."], "members": [{"member": "e⁻ + NbF → Nb⁺ + F + 2 e⁻", "note": "One determinant may give only part of the spin–orbit lowering of the free Nb⁺, so thresholds that produce it may be too high.", "ωB97M-V": 12.46, "PBE0-D3(BJ)": 12.57, "r²SCAN-D4": 12.91, "B2GP-PLYP-D3(BJ)": 12.55, "CCSD(T)": 12.66}, {"member": "e⁻ + NbF2 → NbF⁺ + F + 2 e⁻", "note": "In B2GP-PLYP-D3(BJ), NbF⁺ slid away from the electronic state that it started in.", "ωB97M-V": 13.79, "PBE0-D3(BJ)": 13.83, "r²SCAN-D4": 13.98, "B2GP-PLYP-D3(BJ)": 13.98, "CCSD(T)": 14.11}, {"member": "e⁻ + NbF3 → NbF2⁺ + F + 2 e⁻", "note": "The singlet of NbF3 lies too close to its triplet to be sure of its spin.", "ωB97M-V": 13.65, "PBE0-D3(BJ)": 13.69, "r²SCAN-D4": 14.03, "B2GP-PLYP-D3(BJ)": 13.76, "CCSD(T)": 13.82}, {"member": "e⁻ + NbF4 → NbF3⁺ + F + 2 e⁻", "ωB97M-V": 14.02, "PBE0-D3(BJ)": 13.94, "r²SCAN-D4": 14.01, "B2GP-PLYP-D3(BJ)": 13.99, "CCSD(T)": 14.03}, {"member": "e⁻ + NbF5 → NbF4⁺ + F + 2 e⁻", "ωB97M-V": 13.48, "PBE0-D3(BJ)": 13.37, "r²SCAN-D4": 13.52, "B2GP-PLYP-D3(BJ)": 13.47, "CCSD(T)": 13.52}], "agreement": {"margin": 0.05, "all methods": {"on_each_member's_sign": {"agree": 5, "disagree": 0}, "on_each_pair's_order": {"agree": 7, "disagree": 1, "too_close_to_tell": 2}}, "PBE0-D3(BJ) against ωB97M-V": {"on_each_member's_sign": {"agree": 5, "disagree": 0}, "on_each_pair's_order": {"agree": 10, "disagree": 0}, "mean_difference": 0.0, "mean_absolute_difference_as_percent_of_the_mean_size": 0.6, "mean_absolute_difference_in_changes_between_members_as_percent_of_their_mean_size": 16.3}, "r²SCAN-D4 against ωB97M-V": {"on_each_member's_sign": {"agree": 5, "disagree": 0}, "on_each_pair's_order": {"agree": 7, "disagree": 0, "too_close_to_tell": 3}, "mean_difference": 0.21, "mean_absolute_difference_as_percent_of_the_mean_size": 1.6, "mean_absolute_difference_in_changes_between_members_as_percent_of_their_mean_size": 36.7}, "B2GP-PLYP-D3(BJ) against ωB97M-V": {"on_each_member's_sign": {"agree": 5, "disagree": 0}, "on_each_pair's_order": {"agree": 9, "disagree": 0, "too_close_to_tell": 1}, "mean_difference": 0.07, "mean_absolute_difference_as_percent_of_the_mean_size": 0.6, "mean_absolute_difference_in_changes_between_members_as_percent_of_their_mean_size": 16.3}, "CCSD(T) against ωB97M-V": {"on_each_member's_sign": {"agree": 5, "disagree": 0}, "on_each_pair's_order": {"agree": 9, "disagree": 1}, "mean_difference": 0.148, "mean_absolute_difference_as_percent_of_the_mean_size": 1.1, "mean_absolute_difference_in_changes_between_members_as_percent_of_their_mean_size": 22.7}}}, {"quantity": "the threshold at 0 K of dissociative attachment, with the electron on what remains, in eV", "methods_and_checks": ["A threshold is the least energy that an electron has to bring for the parts at rest, with no barrier or resonance calculated, and a negative one means that the step gives out energy. Single points in PySCF, in a triple-zeta basis with diffuse functions (quadruple zeta for CCSD(T)), on ωB97X-D3(BJ) structures, with a shared spin–orbit shift and, unless the value is vertical, zero-point energy. A member may never have been made. Each ion has the lowest form that any start reached. Other isomers weren't searched for, and may lie lower. Thresholds of attachment aren't checked against measurements."], "members": [{"member": "e⁻ + NbF → Nb⁻ + F", "note": "One determinant may give only part of the spin–orbit lowering of the free Nb⁻, so thresholds that produce it may be too high.", "ωB97M-V": 5.18, "PBE0-D3(BJ)": 5.2, "r²SCAN-D4": 5.37, "B2GP-PLYP-D3(BJ)": 5.21, "CCSD(T)": 5.05}, {"member": "e⁻ + NbF2 → NbF⁻ + F", "note": "The methods disagree on the spin of NbF⁻: the sextet is lower in r²SCAN-D4, by up to 0.13 eV. The relaxed NbF⁻ is taken as the quartet in every method.", "ωB97M-V": 5.66, "PBE0-D3(BJ)": 5.72, "r²SCAN-D4": 5.88, "B2GP-PLYP-D3(BJ)": 5.83, "CCSD(T)": 5.67}, {"member": "e⁻ + NbF3 → NbF2⁻ + F", "note": "The singlet of NbF3 lies too close to its triplet to be sure of its spin.", "ωB97M-V": 4.61, "PBE0-D3(BJ)": 4.76, "r²SCAN-D4": 5.04, "B2GP-PLYP-D3(BJ)": 4.68, "CCSD(T)": 4.55}, {"member": "e⁻ + NbF4 → NbF3⁻ + F", "note": "The methods disagree on the spin of NbF3⁻: the quartet is lower in PBE0-D3(BJ) and r²SCAN-D4, by up to 0.12 eV. The relaxed NbF3⁻ is taken as the doublet in every method.", "ωB97M-V": 4.63, "PBE0-D3(BJ)": 4.68, "r²SCAN-D4": 4.92, "B2GP-PLYP-D3(BJ)": 4.64, "CCSD(T)": 4.57}, {"member": "e⁻ + NbF5 → NbF4⁻ + F", "ωB97M-V": 3.57, "PBE0-D3(BJ)": 3.81, "r²SCAN-D4": 4.19, "B2GP-PLYP-D3(BJ)": 3.72, "CCSD(T)": 3.6}], "agreement": {"margin": 0.05, "all methods": {"on_each_member's_sign": {"agree": 5, "disagree": 0}, "on_each_pair's_order": {"agree": 9, "disagree": 0, "too_close_to_tell": 1}}, "PBE0-D3(BJ) against ωB97M-V": {"on_each_member's_sign": {"agree": 5, "disagree": 0}, "on_each_pair's_order": {"agree": 9, "disagree": 0, "too_close_to_tell": 1}, "mean_difference": 0.104, "mean_absolute_difference_as_percent_of_the_mean_size": 2.2, "mean_absolute_difference_in_changes_between_members_as_percent_of_their_mean_size": 11.4}, "r²SCAN-D4 against ωB97M-V": {"on_each_member's_sign": {"agree": 5, "disagree": 0}, "on_each_pair's_order": {"agree": 9, "disagree": 0, "too_close_to_tell": 1}, "mean_difference": 0.35, "mean_absolute_difference_as_percent_of_the_mean_size": 7.4, "mean_absolute_difference_in_changes_between_members_as_percent_of_their_mean_size": 22.5}, "B2GP-PLYP-D3(BJ) against ωB97M-V": {"on_each_member's_sign": {"agree": 5, "disagree": 0}, "on_each_pair's_order": {"agree": 9, "disagree": 0, "too_close_to_tell": 1}, "mean_difference": 0.086, "mean_absolute_difference_as_percent_of_the_mean_size": 1.8, "mean_absolute_difference_in_changes_between_members_as_percent_of_their_mean_size": 9.3}, "CCSD(T) against ωB97M-V": {"on_each_member's_sign": {"agree": 5, "disagree": 0}, "on_each_pair's_order": {"agree": 9, "disagree": 0, "too_close_to_tell": 1}, "mean_difference": -0.042, "mean_absolute_difference_as_percent_of_the_mean_size": 1.2, "mean_absolute_difference_in_changes_between_members_as_percent_of_their_mean_size": 8.2}}}]}